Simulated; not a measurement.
{"formula": "CaMnGe2", "space_group": "P2_1/m", "property": "relaxed structure and formation energy", "method": {"name": "r²SCAN", "program": "dft", "known_error": "On magnetic metals in our tests, it missed measured formation enthalpies by 0.08 eV per atom and volumes by 2% on average. Its competing phases and elements may have used any of our builds. Put on one zero, their energies agreed within 0.13 meV per atom in nine of ten, but about one magnetic run in fifty ended in another state."}, "notes": ["A learned potential took the relaxation's first steps, and DFT finished it. No distortion of lower symmetry was looked for, except any that an order of spins or orbitals brings, so the crystal may be unstable against one.", "The hull is built from a list of measured and predicted phases of these elements, in the same method. Most of those were relaxed by a learned potential and then loosely by DFT, which in a few left the potential's cell as it was.", "In our tests the cohesive energies of 22 transition metals missed by 0.4 eV per atom on average, and a compound carries its elements' errors in proportion.", "The states at the Fermi level are averaged over about 0.1 eV.", "A label such as Ge1 counts that element's sites, in the structure's order.", "The formation energy is relative to fcc Ca, antiferromagnetic δ-Mn (lower in r²SCAN than its usual form) and diamond Ge.", "r²SCAN can give a metal moments that are too large, or that the real one lacks, and can choose the wrong order."], "values": {"formation_energy_eV_per_atom": -0.434, "energy_above_hull_meV_per_atom": 98, "cohesive_energy_eV_per_atom": 3.7, "band_gap_eV": 0.0, "states_at_fermi_level_per_eV_per_atom": 0.4, "unenhanced_sommerfeld_coefficient_mJ_per_K2_per_mol_of_atoms": 0.95, "density_g_per_cm3": 4.91, "volume_Å3_per_atom": 20.31, "magnetic_order": "antiferromagnetic", "kind_of_order_is_decided_in_this_method": true, "net_moment_μB_per_formula_unit": 0.0, "dimensions_of_bonding": 3, "is_polar": false, "nearest_neighbours_Å": {"Mn–Ge": 2.43, "Ge–Ge": 2.5, "Ca–Ge": 3.07}, "neighbours": {"Ca": "9 Ge at 3.07 to 3.44 Å, 5 Mn (2 at 3.49, 2 at 3.51 and 1 at 3.85 Å) and 2 Ca at 3.84 Å", "Mn": "5 Ge (1 at 2.43, 2 at 2.52 and 2 at 2.57 Å), 2 Mn at 3.22 Å and 4 Ca (2 at 3.49 and 2 at 3.51 Å)", "Ge1": "2 Ge at 2.50 Å, 1 Mn at 2.52 Å and 6 Ca at 3.19 to 3.44 Å", "Ge2": "4 Mn (1 at 2.43, 1 at 2.52 and 2 at 2.57 Å), 2 Ge at 2.60 Å and 3 Ca (2 at 3.07 and 1 at 3.36 Å)"}, "lowest_mixture_of_other_formulas": [{"formula": "CaMn2Ge2", "space_group": "I4/mmm", "share_of_atoms": 0.625, "formation_energy_eV_per_atom": -0.516, "structure_is_from": "the Materials Project"}, {"formula": "CaGe2", "space_group": "R-3m", "share_of_atoms": 0.375, "formation_energy_eV_per_atom": -0.56, "structure_is_from": "the Materials Project"}], "energy_above_that_mixture_meV_per_atom": 98}, "structure": {"cell": {"a": 4.744, "b": 3.957, "c": 8.761, "beta": 98.91}, "sites": [["Ca", "2e", 0.0599, 0.25, 0.1899], ["Mn", "2e", 0.3824, 0.25, 0.6206], ["Ge", "2e", 0.4624, 0.25, 0.9119], ["Ge", "2e", 0.8488, 0.25, 0.5389]], "relaxed_in": "r²SCAN", "before_relaxation": {"source": "a calculated one from the Alexandria database", "space_group": "P2_1/m", "cell": {"a": 4.693, "b": 4.039, "c": 8.417, "beta": 99.82}, "sites": [["Ca", "2e", 0.0685, 0.25, 0.1931], ["Mn", "2e", 0.3862, 0.25, 0.6071], ["Ge", "2e", 0.461, 0.25, 0.9045], ["Ge", "2e", 0.8463, 0.25, 0.5346]]}}, "notes_on_the_results": {"notes": ["No other structure of this formula was found to lie lower."]}, "run_times": {"relaxation_and_ground_state": ["The learned potential PET-OMat, first guess at the structure, which DFT may not use (8 atoms): 8 s on 4 vCPUs (Intel Xeon).", "r²SCAN single point (8 atoms, 60 k-points, spin-polarised): 12 s on 4 vCPUs (Intel Xeon).", "r²SCAN single point, 18 runs (spin-polarised): from 6 s (8 atoms, 288 k-points, light settings) to 61 s (8 atoms, 576 k-points) on 16 vCPUs, summing to 6.2 min.", "r²SCAN relaxation, 4 runs (spin-polarised): from 18 s (16 atoms, 120 k-points, 6 steps) to 43 s (16 atoms, 140 k-points, 7 steps) on 16 vCPUs, summing to 1.9 min.", "r²SCAN single point with band energies (16 atoms, 288 k-points, bands at 234 k-points, spin-polarised): 2.1 min on 16 vCPUs (Intel Xeon).", "Together these used 2.8 vCPU-hours."]}}